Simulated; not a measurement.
{"formula": "Fr3RbF4", "space_group": "Cmmm", "property": "relaxed structure and formation energy", "method": {"name": "r²SCAN", "program": "dft", "known_error": "On oxides and halides in our tests, it missed measured formation enthalpies by 0.07 eV per atom and volumes by 1% on average."}, "notes": ["A learned potential took the relaxation's first steps, and DFT finished it. No distortion of lower symmetry was looked for, except any that an order of spins or orbitals brings, so the crystal may be unstable against one.", "The values with spin–orbit coupling rest on a further run, with no atom moved. All the others leave it out.", "The hull is built from a list of measured and predicted phases of these elements, in the same method. Most of those were relaxed by a learned potential and then loosely by DFT, which in a few left the potential's cell as it was.", "A label such as Fr1 counts that element's sites, in the structure's order.", "The formation energy is relative to bcc Fr (a calculated form, as the solid has never been made), bcc Rb and F₂ molecules.", "Our list of phases has no other structure of this formula, so none was compared.", "Nearly all the compounds of Fr from which the hull is built are copies of like elements' compounds, so a missing competing phase is likelier than usual.", "Francium has no stable isotope, so this crystal is radioactive.", "The gap of a halide in r²SCAN is typically 25 to 35% too narrow, by our tests.", "With spin–orbit coupling a gap in r²SCAN is usually too narrow, so it needn't be nearer the real one than the gap without."], "structure": {"cell": {"a": 8.552, "b": 12.079, "c": 4.274}, "sites": [["Fr", "2a", 0, 0, 0], ["Fr", "4f", 0.25, 0.25, 0.5], ["Rb", "2b", 0.5, 0, 0], ["F", "4h", 0.2644, 0, 0.5], ["F", "4i", 0, 0.2588, 0]], "relaxed_in": "r²SCAN", "before_relaxation": {"source": "a guess, made by putting other elements into another crystal's structure, with its cell estimated from like compounds, by learned potentials and a fit to DFT's volumes", "space_group": "Cmmm", "cell": {"a": 8.602, "b": 12.124, "c": 4.293}, "sites": [["Fr", "2a", 0, 0, 0], ["Fr", "4f", 0.25, 0.25, 0.5], ["Rb", "2b", 0.5, 0, 0], ["F", "4h", 0.2601, 0, 0.5], ["F", "4i", 0, 0.2572, 0]]}}, "values": {"formation_energy_eV_per_atom": -2.775, "energy_above_hull_meV_per_atom": 14, "band_gap_eV": 5.23, "gap_is_direct": false, "least_direct_gap_eV": 5.28, "density_g_per_cm3": 6.25, "volume_Å3_per_atom": 27.59, "magnetic_order": "none", "formation_energy_with_spin_orbit_eV_per_atom": -2.778, "band_gap_with_spin_orbit_eV": 4.99, "least_direct_gap_with_spin_orbit_eV": 5.11, "dimensions_of_bonding": 3, "is_polar": false, "nearest_neighbours_Å": {"Rb–F": 2.91, "Fr–F": 3.02}, "neighbours": {"Fr1": "6 F (4 at 3.11 and 2 at 3.13 Å) [FrF₆ octahedron, angles 87 to 93°]", "Fr2": "6 F at 3.02 Å [FrF₆ octahedron, angles 86 to 94°]", "Rb": "6 F (2 at 2.91 and 4 at 2.94 Å) [RbF₆ octahedron, angles 87 to 93°]", "F1": "2 Rb at 2.94 Å and 4 Fr (2 at 3.02 and 2 at 3.11 Å)", "F2": "1 Rb at 2.91 Å and 5 Fr (4 at 3.02 and 1 at 3.13 Å)"}, "lowest_mixture_of_other_formulas": [{"formula": "FrF", "space_group": "Fm-3m", "share_of_atoms": 0.75, "formation_energy_eV_per_atom": -2.761, "structure_is_by_analogy": true}, {"formula": "RbF", "space_group": "Fm-3m", "share_of_atoms": 0.25, "formation_energy_eV_per_atom": -2.87, "structure_is_from": "the Materials Project"}], "energy_above_that_mixture_meV_per_atom": 14}, "notes_on_the_results": {"notes": ["The relaxed crystal is itself among the listed phases, one built by analogy with a form of Cs₃RbF₄.", "No moments survive from a start with parallel spins.", "The band gap is indirect, from the zone-boundary point k = (0, 1, 0.5) to Γ. The least direct gap lies at Γ. Here k is in the reciprocal axes of the conventional cell."]}, "run_times": {"relaxation_and_ground_state": ["The learned potential PET-MAD, first guess at the structure, which DFT may not use (8 atoms): 14 s on 4 vCPUs (AMD EPYC).", "r²SCAN single point, 3 runs (8 atoms): from 6 s (32 k-points) to 29 s (180 k-points) on 4 vCPUs (Intel Xeon), summing to 57 s.", "r²SCAN relaxation (8 atoms, 54 k-points, 5 steps): 40 s on 4 vCPUs (Intel Xeon).", "r²SCAN single point with band energies, 2 runs (8 atoms, 54 k-points): 15 s (bands at 31 k-points) and 20 s (bands at 73 k-points) on 4 vCPUs (Intel Xeon).", "r²SCAN+SOC single point with band energies (8 atoms, 32 k-points, bands at 10 k-points): 51 s on 4 vCPUs (Intel Xeon).", "r²SCAN+SOC single point with band energies (8 atoms, 32 k-points, with a search for the band edges over many further k-points): 2.0 min on 16 vCPUs (Intel Xeon).", "Together these used 45 vCPU-minutes."]}}